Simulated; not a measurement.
{"material": "amorphous SiO₂/largely crystalline HfO₂ with an oxide layer of 75% Lu and 25% Ti", "family": "dipole layers between amorphous silica and largely crystalline hafnia", "design": {"dopant": "Lu", "codopant": "Ti", "share": 25}, "added_cations_1e14_per_cm2": {"Lu": 5.44, "Ti": 1.81}, "method": "Learned potentials made this structure. NEP89 quenched the two films, and PET-MAD relaxed them, and then, with every mass set to 25 u, melted the middle of the stack at 5000 K, held it at 3200 K for 4.5 ps, cooled it to 1400 K in 9 ps and then to 100 K, and relaxed it. r²SCAN at 500 eV (PAW, Γ point, dipole correction) then relaxed it for up to 12 steps, towards 0.12 eV/Å. Atoms tagged 0 stayed where the potentials put them, and those tagged 2 moved as one body. The undoped stacks' and crystalline oxides' values were calculated beforehand in the DFT code, with the same PAW files. A threshold shift is the vacuum step of a blank, which is the same stack with a layer of HfO₂, less this stack's.", "check_against_measurements": "This method missed its check: for six elements, differences between mean shifts were 0.32 V off, where 0.25 was allowed and predicting no change gives 0.44. That supports a large change's direction, and not its size. The other quantities are unchecked. No measured shift was compared for Lu. Measured with Ti alone, in other stacks: about +0.25 V for 1 nm of its oxide (Maeng et al., Applied Physics Letters 96, 082905, 2010).", "limits": "There is no silicon channel, gate metal or fixed charge, and the layer was put at the interface by hand. The potentials have no explicit long-range electrostatics. PET-MAD's energies favour large dipoles more than r²SCAN's do, so it probably exaggerates differences between layers. The slab's free faces can set its gap. The melt's height is fixed by an assumed volume for each oxide, which the added thickness mostly repeats.", "note": "This is one small glass. Its step scatters from glass to glass by 0.6 to 1.2 V, depending on the layer, so only the mean of many is a prediction. A state's shares are as the DFT code divides it among the atoms, and another division would give other shares.", "zero_of_the_shifts": "The blank only adds HfO₂ to HfO₂, which should shift nothing, yet its vacuum step lies 0.26 ± 0.05 V from that of the stack with no layer, for an unknown cause. So the zero of these shifts is unsure by about that much, and those from the blank were mostly more negative than the measured ones. This layer's mean shift is negative from the blank and positive from the stack with no layer, so the calculation doesn't show which way it moves a threshold.", "threshold_shift_of_all_cells_V": {"mean": -0.221, "standard_error": 0.071, "cells": 128, "mean_from_the_stack_with_no_layer": 0.044}, "r2SCAN": {"vacuum_step_hafnia_less_silica_eV": -1.619, "slab_gap_eV": 3.345, "highest_filled_state_shares": {"Si": 0.01, "O": 0.9, "Hf": 0.02, "Lu": 0.07, "Ti": 0.0}, "lowest_empty_state_shares": {"Si": 0.0, "O": 0.23, "Hf": 0.06, "Lu": 0.0, "Ti": 0.71}, "threshold_shift_V": 0.2, "largest_force_left_eV_per_angstrom": 0.106, "dopants": {"Lu": {"effective_coordination_number": 5.28, "oxygen_bond_angstrom": 2.212, "share_of_its_oxygens_on_Si": 0.67, "share_of_its_oxygens_on_Hf": 0.53}, "Ti": {"effective_coordination_number": 4.78, "oxygen_bond_angstrom": 1.884, "share_of_its_oxygens_on_Si": 0.3, "share_of_its_oxygens_on_Hf": 0.7}}, "Si_O_Si_bridges": 39, "oxygens_on_one_Si": 18, "O_O_bonds": 0}, "structure_from_the_learned_potentials": {"cell_angstrom": [10.5, 10.5, 29.0], "elements": "Si O O Si Si Si Si O O Si Si O Si O O O O O O Si O O Si O O O O Si O Si O Si O O O O O O Si O O O Si O Si O Si Si O Si O Si Si O O Si O O O O O O O Si O Si O O O O O O O O O Hf Hf Hf O O O Hf O Hf O Hf O Hf Hf Hf O O O Hf O O Hf Hf O O Hf Hf O O O Hf O O Hf O O Hf O O O O O Hf Hf O O Hf O O Hf O O Hf Hf O O O O O O O O O O O Hf O O O O O Lu O O Lu O O O Lu O O O O O Lu Ti Ti Lu Lu O", "tags": "000110000011010101110110011001011111011101001111100011011110010010101010121212222212222122112112112121211122111211212122112212222111211211211122111111111111111111111", "positions_angstrom": [[0.76, 0.581, 5.941], [4.452, 4.374, 8.107], [8.65, 3.185, 6.83], [3.423, 4.399, 12.311], [9.979, 5.419, 10.247], [4.683, 7.5, 6.641], [5.706, 1.906, 6.034], [0.191, 9.733, 6.648], [2.17, 0.05, 5.289], [8.631, 1.666, 6.241], [6.067, 6.996, 10.546], [4.438, 7.166, 10.406], [9.533, 9.768, 7.791], [8.391, 1.738, 13.122], [4.379, 6.017, 6.028], [0.687, 4.861, 11.088], [1.183, 1.844, 6.867], [1.724, 0.703, 11.407], [8.853, 5.701, 11.456], [1.419, 9.602, 14.901], [5.341, 3.475, 5.769], [5.766, 10.118, 9.295], [7.66, 5.718, 12.558], [3.704, 10.429, 7.544], [3.813, 7.754, 7.997], [4.166, 9.751, 11.341], [10.234, 6.891, 9.554], [9.352, 4.511, 7.434], [2.787, 3.875, 6.13], [8.676, 3.098, 14.025], [4.206, 8.718, 5.65], [4.133, 5.508, 14.761], [10.3, 9.582, 9.225], [2.891, 5.945, 12.378], [0.312, 1.505, 20.194], [6.53, 0.514, 11.709], [7.197, 1.58, 5.491], [6.437, 8.43, 11.245], [3.23, 4.325, 9.24], [6.293, 5.834, 11.638], [8.646, 0.603, 7.484], [3.793, 4.016, 10.75], [1.56, 3.396, 7.078], [2.054, 3.38, 8.623], [3.141, 7.271, 9.375], [2.222, 3.477, 12.882], [0.301, 8.32, 10.161], [3.304, 0.716, 11.295], [1.99, 8.212, 10.019], [7.62, 7.162, 7.789], [9.89, 1.242, 5.248], [4.726, 0.668, 8.574], [5.777, 9.863, 10.895], [10.264, 3.296, 13.776], [8.622, 8.436, 7.786], [7.136, 0.724, 13.224], [6.975, 6.788, 9.243], [3.922, 1.303, 9.866], [4.509, 4.348, 13.6], [9.582, 4.357, 9.03], [0.354, 4.46, 6.799], [10.316, 8.463, 11.668], [4.675, 0.869, 5.314], [4.265, 4.461, 6.483], [7.56, 9.767, 13.799], [3.661, 10.243, 5.919], [2.565, 5.8, 9.187], [8.454, 5.859, 7.205], [5.611, 8.627, 20.152], [5.608, 1.663, 7.651], [7.745, 4.335, 13.4], [6.298, 7.531, 6.902], [0.111, 10.252, 14.16], [6.627, 1.566, 23.75], [4.586, 1.557, 16.206], [5.189, 1.565, 22.224], [4.13, 5.211, 18.219], [10.445, 5.06, 22.22], [6.302, 10.314, 21.937], [9.072, 5.059, 23.688], [3.776, 6.82, 21.744], [10.439, 1.564, 22.221], [8.672, 2.973, 18.712], [5.187, 8.566, 22.23], [3.774, 10.318, 21.741], [7.775, 10.313, 23.322], [9.034, 3.304, 21.736], [4.572, 8.761, 18.211], [7.777, 6.812, 23.322], [7.778, 3.309, 23.32], [3.267, 10.344, 18.013], [7.954, 5.341, 19.07], [3.816, 8.57, 23.702], [1.507, 6.877, 19.532], [2.792, 5.203, 19.824], [9.028, 6.814, 21.737], [1.843, 10.193, 19.57], [4.416, 1.521, 18.283], [1.375, 8.565, 23.749], [0.295, 5.042, 20.042], [2.525, 6.814, 23.326], [6.923, 3.439, 19.623], [6.31, 3.313, 21.928], [4.896, 6.871, 14.264], [5.573, 4.966, 20.09], [1.972, 3.324, 19.779], [1.061, 3.312, 21.929], [6.633, 5.06, 23.75], [9.783, 4.724, 18.277], [0.531, 0.086, 18.055], [7.974, 8.368, 19.254], [2.526, 3.312, 23.323], [5.939, 1.629, 20.086], [0.426, 8.631, 20.098], [1.054, 6.814, 21.936], [0.034, 6.9, 18.085], [1.052, 10.315, 21.935], [6.809, 6.82, 19.777], [2.522, 10.316, 23.326], [9.068, 8.564, 23.692], [4.8, 4.935, 16.143], [1.041, 6.559, 16.097], [3.818, 1.565, 23.698], [3.783, 3.311, 21.74], [6.514, 8.302, 14.945], [6.302, 6.815, 21.938], [1.381, 5.062, 23.749], [10.439, 8.565, 22.222], [5.194, 5.062, 22.225], [0.901, 8.7, 16.182], [8.11, 2.943, 15.516], [5.818, 10.384, 18.296], [9.024, 10.315, 21.735], [5.425, 6.806, 18.36], [2.879, 1.491, 19.836], [6.628, 8.564, 23.752], [2.372, 0.468, 14.949], [0.653, 3.106, 18.245], [1.375, 1.568, 23.75], [2.868, 8.39, 19.468], [7.072, 10.178, 19.803], [10.39, 5.0, 16.443], [3.821, 5.063, 23.694], [9.068, 1.559, 23.695], [3.727, 1.319, 12.782], [2.517, 5.637, 14.982], [6.036, 3.102, 15.745], [4.898, 9.547, 14.016], [2.173, 8.568, 13.921], [1.212, 1.6, 13.26], [8.56, 0.338, 18.652], [2.623, 6.45, 17.639], [0.041, 6.759, 14.327], [0.826, 5.142, 13.144], [8.191, 8.411, 16.037], [3.384, 3.324, 18.246], [6.036, 1.496, 14.152], [5.946, 3.19, 17.942], [7.679, 7.019, 13.538], [9.488, 8.882, 17.714], [10.011, 1.556, 18.609], [4.285, 0.647, 14.48], [3.691, 7.934, 12.777], [9.473, 8.454, 13.566], [5.228, 8.55, 16.402]]}, "structure_after_r2SCAN": {"cell_angstrom": [10.5, 10.5, 29.0], "elements": "Si O O Si Si Si Si O O Si Si O Si O O O O O O Si O O Si O O O O Si O Si O Si O O O O O O Si O O O Si O Si O Si Si O Si O Si Si O O Si O O O O O O O Si O Si O O O O O O O O O Hf Hf Hf O O O Hf O Hf O Hf O Hf Hf Hf O O O Hf O O Hf Hf O O Hf Hf O O O Hf O O Hf O O Hf O O O O O Hf Hf O O Hf O O Hf O O Hf Hf O O O O O O O O O O O Hf O O O O O Lu O O Lu O O O Lu O O O O O Lu Ti Ti Lu Lu O", "tags": "000110000011010101110110011001011111011101001111100011011110010010101010121212222212222122112112112121211122111211212122112212222111211211211122111111111111111111111", "positions_angstrom": [[0.76, 0.581, 5.941], [4.452, 4.374, 8.107], [8.65, 3.185, 6.83], [3.574, 4.382, 12.239], [10.044, 5.43, 10.191], [4.683, 7.5, 6.641], [5.706, 1.906, 6.034], [0.191, 9.733, 6.648], [2.17, 0.05, 5.289], [8.631, 1.666, 6.241], [6.107, 6.98, 10.526], [4.488, 7.157, 10.369], [9.533, 9.768, 7.791], [8.566, 1.767, 12.883], [4.379, 6.017, 6.028], [0.765, 4.874, 11.016], [1.183, 1.844, 6.867], [1.805, 0.673, 11.379], [8.913, 5.697, 11.374], [1.615, 9.649, 14.775], [5.341, 3.475, 5.769], [5.777, 10.076, 9.203], [7.747, 5.708, 12.48], [3.704, 10.429, 7.544], [3.813, 7.754, 7.997], [4.238, 9.771, 11.246], [10.298, 6.897, 9.491], [9.352, 4.511, 7.434], [2.787, 3.875, 6.13], [8.822, 3.082, 13.857], [4.206, 8.718, 5.65], [4.346, 5.558, 14.588], [10.33, 9.595, 9.203], [3.046, 5.928, 12.287], [0.577, 1.568, 19.853], [6.664, 0.534, 11.504], [7.197, 1.58, 5.491], [6.468, 8.422, 11.214], [3.242, 4.315, 9.224], [6.354, 5.819, 11.609], [8.646, 0.603, 7.484], [3.893, 3.983, 10.685], [1.56, 3.396, 7.078], [2.054, 3.38, 8.623], [3.167, 7.255, 9.366], [2.377, 3.483, 12.838], [0.355, 8.325, 10.104], [3.376, 0.722, 11.234], [2.04, 8.223, 10.003], [7.62, 7.162, 7.789], [9.89, 1.242, 5.248], [4.726, 0.668, 8.574], [5.849, 9.858, 10.797], [10.393, 3.326, 13.624], [8.622, 8.436, 7.786], [7.306, 0.758, 12.992], [7.009, 6.762, 9.236], [3.956, 1.346, 9.828], [4.709, 4.345, 13.482], [9.582, 4.357, 9.03], [0.354, 4.46, 6.799], [10.38, 8.468, 11.606], [4.675, 0.869, 5.314], [4.265, 4.461, 6.483], [7.729, 9.814, 13.585], [3.661, 10.243, 5.919], [2.581, 5.791, 9.194], [8.454, 5.859, 7.205], [5.883, 8.696, 19.83], [5.608, 1.663, 7.651], [7.822, 4.321, 13.333], [6.298, 7.531, 6.902], [0.277, 10.293, 14.091], [6.936, 1.635, 23.409], [4.769, 1.654, 15.949], [5.498, 1.634, 21.883], [4.408, 5.28, 17.989], [10.753, 5.129, 21.879], [6.61, 10.383, 21.596], [9.381, 5.128, 23.347], [4.084, 6.889, 21.404], [10.748, 1.633, 21.88], [8.932, 3.035, 18.416], [5.495, 8.635, 21.889], [4.082, 10.387, 21.401], [8.083, 10.382, 22.981], [9.342, 3.374, 21.396], [4.784, 8.822, 17.952], [8.086, 6.881, 22.982], [8.086, 3.378, 22.979], [3.502, 10.415, 17.73], [8.199, 5.399, 18.737], [4.125, 8.639, 23.361], [1.777, 6.94, 19.249], [3.053, 5.267, 19.568], [9.336, 6.884, 21.397], [2.078, 10.285, 19.255], [4.657, 1.592, 18.0], [1.684, 8.634, 23.408], [0.565, 5.081, 19.728], [2.833, 6.884, 22.986], [7.188, 3.504, 19.28], [6.619, 3.382, 21.588], [5.088, 6.91, 14.068], [5.836, 5.036, 19.764], [2.219, 3.393, 19.457], [1.37, 3.381, 21.588], [6.942, 5.13, 23.409], [10.034, 4.786, 17.969], [0.791, 0.184, 17.721], [8.231, 8.442, 18.955], [2.835, 3.381, 22.982], [6.204, 1.693, 19.766], [0.66, 8.715, 19.754], [1.362, 6.883, 21.595], [0.271, 6.917, 17.829], [1.36, 10.384, 21.595], [7.082, 6.894, 19.442], [2.831, 10.385, 22.985], [9.377, 8.634, 23.352], [5.058, 5.023, 15.949], [1.294, 6.623, 15.896], [4.126, 1.634, 23.358], [4.091, 3.38, 21.4], [6.688, 8.356, 14.721], [6.611, 6.884, 21.598], [1.689, 5.131, 23.408], [10.747, 8.634, 21.881], [5.502, 5.131, 21.885], [1.122, 8.74, 16.053], [8.304, 2.856, 15.353], [6.05, 10.446, 17.973], [9.332, 10.384, 21.394], [5.692, 6.884, 18.052], [3.135, 1.565, 19.547], [6.937, 8.633, 23.412], [2.566, 0.497, 14.812], [0.908, 3.168, 17.914], [1.684, 1.637, 23.41], [3.11, 8.48, 19.233], [7.323, 10.26, 19.454], [10.656, 5.03, 16.147], [4.13, 5.132, 23.354], [9.376, 1.628, 23.354], [3.885, 1.383, 12.646], [2.746, 5.66, 14.842], [6.221, 3.177, 15.424], [5.083, 9.591, 13.796], [2.338, 8.594, 13.805], [1.311, 1.631, 13.189], [8.815, 0.403, 18.318], [2.895, 6.556, 17.421], [0.247, 6.822, 14.172], [0.975, 5.153, 13.05], [8.413, 8.467, 15.782], [3.635, 3.403, 17.959], [6.217, 1.525, 13.921], [6.19, 3.245, 17.636], [7.826, 7.007, 13.449], [9.75, 8.957, 17.448], [10.27, 1.632, 18.255], [4.465, 0.683, 14.291], [3.834, 7.954, 12.637], [9.616, 8.493, 13.524], [5.386, 8.61, 16.142]]}, "run_times": ["melt and quench of 2 cells with the learned potential PET-MAD, 64 runs (165 atoms): 2,186 to 5,502 s each on 4 vCPUs (AMD EPYC, Intel Xeon).", "r²SCAN relaxation, 128 runs (165 atoms): 105 to 862 s each on 16 vCPUs (AMD EPYC, Intel Xeon).", "HSE06 single point, 4 runs (165 atoms): 472 to 562 s each on 16 vCPUs (AMD EPYC)."]}